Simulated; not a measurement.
{"formula": "LaCuF6", "space_group": "R-3m", "property": "electric field gradients and quadrupole couplings", "method": {"name": "r²SCAN", "program": "dft", "known_error": "In our tests on 74 crystals, none a known magnet or with a U, 83 quadrupole couplings lay typically 10% from the measured ones, but small ones can be far off, and in four salts with nearly degenerate d orbitals Fe's Mössbauer splittings were mostly 1.6 to 3 times too large."}, "notes": ["The gradients are for atoms at rest. Vzz is the tensor's principal value of largest size. A coupling is the size of eQVzz/h, for the isotope's tabulated quadrupole moment Q (Stone, IAEA, INDC(NDS)-0833, 2021).", "The gradients are those of the magnetic state, whose order, uneven filling of the orbitals or slight distortion can give a site a gradient or an asymmetry that the structure's symmetry forbids. Where it makes a site's atoms differ, the largest is given. An NQR line leaves out the hyperfine field of that order, which would split it.", "The remaining notes are on the crystal's structure and ground state.", "r²SCAN can choose the wrong magnetic order, or give one to a crystal that really has none."], "caution": "The crystal's structure or ground state is in some doubt; see the notes after the results.", "values": {"sites": {"La": {"Vzz_1e21_V_per_m2": 2.49, "asymmetry": 0.0, "isotope": "139La", "quadrupole_coupling_size_MHz": 12.4, "highest_NQR_line_MHz": 2.66}, "Cu": {"Vzz_1e21_V_per_m2": 0.139, "asymmetry": 0.01, "Vzz_axis": "along c", "isotope": "63Cu", "quadrupole_coupling_size_MHz": 0.741, "highest_NQR_line_MHz": 0.37}, "F": {"Vzz_1e21_V_per_m2": 11.8, "asymmetry": 0.7}}}, "structure": {"cell": {"a": 7.012, "c": 6.741}, "sites": [["La", "3a", 0, 0, 0], ["Cu", "3b", 0, 0, 0.5], ["F", "18h", 0.1198, 0.8802, 0.6751]], "relaxed_in": "r²SCAN", "starting_structure": "a calculated one from the Alexandria database"}, "ground_state": {"method": "r²SCAN", "program": "dft", "energy_above_hull_meV_per_atom": 33, "magnetic_order": "antiferromagnetic"}, "notes_on_the_results": {"notes": ["By Löwdin's projections, Cu's d orbitals hold 8.78 electrons, and dxy + dx²−y² − (dxz + dyz)/2 − dz² is +0.04, with z along the axis of Vzz. These counts move charge from anions to cations, so they compare only between sites with like neighbours, and to about 0.03 electron. A positive imbalance makes Vzz more positive, but uneven p orbitals, which aren't counted, often outweigh it.", "The remaining notes are on the crystal's structure and ground state.", "The crystal's relaxation began in space group C2/m with 8 atoms in the primitive cell, and ended within 0.03 Å of the higher symmetry of space group R-3m.", "Without a U, the gap in r²SCAN of a compound with moments on an open d shell can be several times too narrow."]}, "run_times": {"this_property": ["r²SCAN single point with electric field gradients (32 atoms, 108 k-points, spin-polarised): 24 s on 16 vCPUs (AMD EPYC).", "r²SCAN single point (32 atoms, 108 k-points, spin-polarised): 55 s on 16 vCPUs (Intel Xeon).", "Together these used 21 vCPU-minutes."]}}